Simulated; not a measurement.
{"formula": "In2SbAs", "space_group": "I-42d", "property": "vacancy", "of": {"defect": "Sb vacancy", "charge": 0}, "method": {"name": "r²SCAN+rVV10 supercell, relaxed in a fixed cell", "program": "dft", "known_error": "In 25 pure metals the vacancy's energy was 0.3 eV from the measured one on average and up to 1.1 eV off, and five vacancies other than O's in compounds with a gap were 0.2 to 1.1 eV too low; no alloy or metallic compound was checked, and of magnetic compounds only two oxides, whose O vacancies were 0.3 and 0.9 eV too high."}, "notes": ["It is in a supercell of 48 atoms that repeats every 11.8 Å.", "In the compound the chemical potential of Sb is at most its element's, and wherever it is lower, the vacancy costs less by as much.", "This functional tends to spread electrons that may really be localised, with a distortion and a deep level, and no starting structure was made to localise a single one.", "Only the neutral defect was calculated, though in a crystal with a gap a charged one may cost less.", "The values leave out spin–orbit coupling."], "caution": "Some of these results are doubtful; see the notes after them.", "structure": {"cell": {"a": 6.307, "c": 12.569}, "sites": [["In", "8d", 0.2728, 0.25, 0.125], ["Sb", "4a", 0, 0, 0], ["As", "4b", 0, 0, 0.5]], "relaxed_in": "r²SCAN+rVV10", "starting_structure": "a calculated one from the Alexandria database"}, "values": {"formation_energy_with_its_atom_put_in_its_element_eV": 2.59, "the_same_with_no_atom_moved_eV": 2.7, "element_as": "rhombohedral Sb (space group R-3m)", "change_of_net_moment_muB": null}, "ground_state": {"method": "r²SCAN+rVV10", "program": "dft", "energy_above_hull_meV_per_atom": 9, "magnetic_order": "none"}, "notes_on_the_results": {"notes": ["In the unrelaxed cell, electrons or holes crowd the bands, for which our own rough estimate has taken 0.67 eV off. Without such corrections, relaxing gains 0.65 eV.", "Relaxing moves the nearest atoms: 4 In by between 0.87 Å inwards and 0.41 Å outwards. The distances that shorten by 0.4 Å or more, to under 3.6 Å, are 2 In–In from 4.56 to 3.31 Å.", "Its cell was run without spin, so no moment was looked for. The crystal's gap in r²SCAN+rVV10 is 0.06 eV, and the vacancy leaves 1.0 electrons in the conduction band or near it. Electrons or holes crowd the band of so small a cell, and an estimate of that, 0.13 eV, has been taken off the energy. Even so, the vacancy's energy can lie 0.5 eV from a lone one's.", "A learned potential (PET-OMat) gave DFT its first guess. It also pushed the atoms around this vacancy to look for other minima, and the lowest that it reached in that way led DFT to the form that counts. Such a search can miss a still lower one. Also relaxed: the same site from its first guess, 0.22 eV higher (its largest move is In's 0.63 Å, its shortest new contact is In–In at 3.38 Å and its highest filled level lies about 0.0 eV above the valence band).", "The remaining notes are on the crystal's structure and ground state.", "In r²SCAN+rVV10, a gap as narrow as this crystal's is often half the real one, or less."]}, "run_times": {"this_property": ["The learned potential PET-OMat, relaxations of a supercell with a vacancy (47 atoms, 1 defect position): 40 s on 16 vCPUs (AMD EPYC).", "r²SCAN+rVV10 relaxation in a fixed cell, 4 runs (12 k-points): from 57 s (48 atoms, 5 steps) to 3.1 min (47 atoms, 9 steps) on 16 vCPUs (Intel Xeon), summing to 8.7 min.", "r²SCAN+rVV10 single point, 4 runs: from 40 s (47 atoms, 12 k-points) to 9.1 min (47 atoms, 112 k-points) on 16 vCPUs (Intel Xeon), summing to 16 min.", "r²SCAN+rVV10 single point (8 atoms, 72 k-points): 21 s on 4 vCPUs (Intel Xeon).", "Together these used 6.7 vCPU-hours.", "Its runs, timed or not, include those on the perfect crystal, but not any shared ones behind its element's energy."]}}